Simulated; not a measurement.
{"formula": "Ca2Ir2Si", "space_group": "C2/c", "property": "plasma frequency and Fermi velocity", "method": {"name": "r²SCAN", "program": "The DFT code and BoltzTraP2 26.3.1", "known_error": "In our tests on 28 metals, its plasma frequencies missed the measured ones by 13% in the median and were mostly too high, most of all in the magnets Fe and FeSn, at 1.7 and 2.6 times the measured."}, "notes": ["BoltzTraP2 interpolated the bands from 753 irreducible k-points. The sums over the Fermi surface are at 300 K, without spin–orbit coupling. The plasma frequency is Drude's, unscreened. All electrons are taken to have one mean free path λ, which isn't calculated. Correlations that make electrons heavier are left out."], "structure": {"cell": {"a": 9.676, "b": 5.82, "c": 7.287, "beta": 100.45}, "sites": [["Ca", "8f", 0.146, 0.1313, 0.1388], ["Ir", "8f", 0.1324, 0.3571, 0.51], ["Si", "4e", 0, 0.5647, 0.25]], "relaxed_in": "r²SCAN", "starting_structure": "a measured one from the Crystallography Open Database"}, "values": {"plasma_frequency_eV": 2.46, "rms_fermi_velocity_1e5_m_per_s": 4.59, "resistivity_times_mean_free_path_1e-16_ohm_m2": 40.3, "lowest_plasma_frequency_eV": 1.5, "highest_plasma_frequency_eV": 3.45, "resistivity_times_mean_free_path_along_best_axis_1e-16_ohm_m2": 22.0, "resistivity_times_mean_free_path_along_worst_axis_1e-16_ohm_m2": 88.9}, "ground_state": {"method": "r²SCAN", "program": "dft", "energy_above_hull_meV_per_atom": 0, "magnetic_order": "none"}, "notes_on_the_results": {"notes": ["The plasma frequency is 3.45 eV at 8° from c, 1.98 along b and 1.50 at 8° from the normal to the bc plane, with a root mean square of 2.46.", "The resistivity times λ is 22.0 × 10⁻¹⁶ Ω m² at 10° from c, 56.4 along b and 88.9 at 10° from the normal to the bc plane, with a harmonic mean of 40.3."]}, "run_times": {"this_property": ["r²SCAN single point with band energies, 5 runs (10 atoms, 240 k-points): from 12 s to 23 s (both of those: bands at 320 k-points) on 16 vCPUs, summing to 85 s.", "BoltzTraP2, band interpolation and Boltzmann transport, 3 runs (10 atoms, 4 bands): from 3 s (114 irreducible k-points) to 5 s (753 irreducible k-points) on 4 vCPUs (AMD EPYC), summing to 11 s.", "Together these used 23 vCPU-minutes."]}}